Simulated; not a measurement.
{"material": "amorphous SiO₂/largely crystalline HfO₂ with an oxide layer of 75% Tb and 25% P", "family": "dipole layers between amorphous silica and largely crystalline hafnia", "design": {"dopant": "Tb", "codopant": "P", "share": 25}, "added_cations_1e14_per_cm2": {"P": 1.81, "Tb": 5.44}, "method": "Learned potentials made this structure. NEP89 quenched the two films, and PET-MAD relaxed them, and then, with every mass set to 25 u, melted the middle of the stack at 5000 K, held it at 3200 K for 4.5 ps, cooled it to 1400 K in 9 ps and then to 100 K, and relaxed it. r²SCAN in our DFT code at 500 eV (PAW, Γ point, dipole correction) then relaxed it for up to 12 steps, towards 0.12 eV/Å. Atoms tagged 0 stayed where the potentials put them, and those tagged 2 moved as one body. The undoped stacks' and crystalline oxides' values were calculated beforehand in our DFT code, with the same PAW files. A threshold shift is the vacuum step of a blank, which is the same stack with a layer of HfO₂, less this stack's. The learned potential is poor for open 4f shells, so it melted Y in place of Tb, and only the DFT relaxation tells the two apart. There Tb is trivalent, with its 4f electrons held in the core, so their levels are left out of the gap. In trials with P alone, no chain of bonds joined the silica to the hafnia in 3 of 16 cells. The shift of such a cell is that of two separate faces with the oxide between them, and not of a bonded gate stack.", "check_against_measurements": "This method missed its check: for six elements, differences between mean shifts were 0.32 V off, where 0.25 was allowed and predicting no change gives 0.44. That supports a large change's direction, and not its size. The other quantities are unchecked. No measured shift was compared for P. No measured shift was compared for Tb.", "limits": "There is no silicon channel, gate metal or fixed charge, and the layer was put at the interface by hand. The potentials have no explicit long-range electrostatics. PET-MAD's energies favour large dipoles more than r²SCAN's do, so it probably exaggerates differences between layers. The slab's free faces can set its gap. The melt's height is fixed by an assumed volume for each oxide, which the added thickness mostly repeats.", "note": "This is one small glass. Its step scatters from glass to glass by 0.6 to 1.2 V, depending on the layer, so only the mean of many is a prediction. A state's shares are as our DFT code divides it among the atoms, and another division would give other shares.", "caution": "Some of these results are doubtful; see the notes after them.", "zero_of_the_shifts": "The blank only adds HfO₂ to HfO₂, which should shift nothing, yet its vacuum step lies 0.26 ± 0.05 V from that of the stack with no layer, for an unknown cause. So the zero of these shifts is unsure by about that much, and those from the blank were mostly more negative than the measured ones.", "threshold_shift_of_all_cells_V": {"mean": -0.314, "standard_error": 0.079, "cells": 126, "mean_from_the_stack_with_no_layer": -0.048}, "r2SCAN": {"vacuum_step_hafnia_less_silica_eV": 0.54, "slab_gap_eV": 3.252, "highest_filled_state_shares": {"O": 0.96, "Si": 0.0, "Hf": 0.04, "Tb": 0.0, "P": 0.0}, "lowest_empty_state_shares": {"O": 0.67, "Si": 0.2, "Hf": 0.0, "Tb": 0.12, "P": 0.0}, "threshold_shift_V": -1.929, "largest_force_left_eV_per_angstrom": 1.545, "dopants": {"P": {"effective_coordination_number": 3.96, "oxygen_bond_angstrom": 1.528, "share_of_its_oxygens_on_Si": 0.25, "share_of_its_oxygens_on_Hf": 0.38}, "Tb": {"effective_coordination_number": 4.81, "oxygen_bond_angstrom": 2.258, "share_of_its_oxygens_on_Si": 0.38, "share_of_its_oxygens_on_Hf": 0.54}}, "Si_O_Si_bridges": 42, "oxygens_on_one_Si": 12, "O_O_bonds": 0}, "structure_from_the_learned_potentials": {"cell_angstrom": [10.5, 10.5, 29.0], "elements": "O O O Si O O Si Si O O O O O O Si O O Si Si O O O Si O O Si Si Si Si O O O Si Si O O O O O O O O O Si O Si O O O O O O Si Si Si O Si O Si O Si O O Si O Si Si O O O O O O O Hf O O O Hf O O O Hf O O O O Hf Hf Hf O Hf Hf Hf O Hf Hf O Hf O Hf Hf O O O Hf Hf O O O O O Hf O O O Hf O O O Hf Hf O Hf O Hf Hf O O O O O O O O O Hf O O O O O O O O O O Tb O O O O Tb O Tb O O O Tb O P P O Tb Tb O", "tags": "0010101110110011100001100000111101010111100011001100110001111111000011002121222112111212221121211121112122122111121222122221211111122211222212121111111111111111111111", "positions_angstrom": [[1.993, 1.491, 8.596], [4.124, 2.274, 7.199], [7.56, 6.923, 14.943], [9.264, 4.665, 5.675], [0.73, 6.612, 12.03], [5.684, 2.677, 5.168], [7.265, 10.273, 9.275], [3.875, 4.092, 10.834], [6.624, 1.243, 9.694], [8.797, 4.752, 7.23], [6.247, 8.14, 12.81], [0.973, 5.854, 9.55], [2.145, 7.383, 7.66], [10.11, 0.345, 8.352], [6.498, 5.373, 10.387], [1.522, 3.37, 19.428], [3.452, 3.606, 9.379], [0.971, 0.713, 7.589], [4.201, 2.12, 5.594], [4.209, 0.537, 5.232], [8.827, 8.846, 5.685], [4.849, 2.929, 11.44], [10.212, 9.944, 9.738], [0.707, 1.694, 6.306], [6.186, 9.282, 5.664], [2.077, 8.446, 6.427], [9.853, 7.606, 5.995], [4.667, 9.713, 6.052], [5.44, 1.463, 10.888], [4.232, 8.209, 11.224], [7.578, 4.608, 11.337], [6.721, 4.772, 8.882], [0.854, 7.152, 8.624], [8.81, 3.575, 11.056], [7.365, 2.613, 7.299], [4.914, 5.313, 10.741], [4.688, 10.034, 7.641], [10.218, 5.92, 14.34], [9.594, 8.376, 13.278], [0.672, 8.578, 9.549], [2.424, 10.326, 12.434], [10.065, 7.369, 7.621], [2.804, 2.816, 5.021], [7.881, 3.848, 8.216], [4.111, 0.768, 10.382], [7.46, 1.571, 13.014], [1.689, 9.894, 7.031], [1.978, 3.761, 7.298], [10.284, 4.26, 11.421], [6.756, 6.949, 10.523], [3.549, 8.567, 5.751], [7.71, 10.076, 7.688], [9.472, 9.858, 13.949], [0.994, 5.327, 11.105], [2.926, 2.761, 8.166], [8.186, 3.61, 5.002], [1.425, 3.113, 5.912], [6.144, 9.279, 10.018], [6.142, 7.153, 14.195], [5.059, 8.085, 15.076], [5.859, 8.117, 11.222], [8.645, 9.83, 10.105], [6.207, 0.893, 12.189], [0.24, 7.205, 13.497], [9.304, 6.249, 5.258], [7.235, 2.443, 5.676], [7.643, 9.903, 6.077], [7.726, 0.898, 5.386], [8.812, 3.296, 9.45], [2.451, 4.647, 11.496], [0.268, 4.088, 5.342], [0.856, 7.983, 5.443], [8.348, 4.787, 23.946], [8.983, 8.944, 18.068], [1.804, 3.034, 23.57], [9.203, 6.18, 17.378], [8.346, 1.288, 23.941], [0.332, 10.036, 22.184], [9.719, 8.285, 22.471], [4.473, 1.167, 20.402], [6.491, 3.052, 18.664], [0.33, 3.037, 22.182], [4.136, 8.343, 16.978], [9.442, 1.305, 20.288], [9.541, 4.531, 20.303], [3.055, 10.042, 21.986], [4.166, 8.403, 20.35], [1.805, 10.035, 23.572], [1.805, 6.534, 23.565], [7.055, 6.535, 23.573], [2.457, 8.569, 18.299], [3.339, 2.876, 19.824], [4.471, 8.287, 22.468], [5.443, 9.911, 19.899], [3.099, 8.287, 23.938], [8.745, 9.929, 19.811], [7.63, 7.312, 18.358], [5.716, 7.103, 17.697], [7.051, 3.035, 23.57], [9.836, 9.893, 15.499], [8.348, 2.955, 19.748], [0.32, 4.702, 18.728], [0.656, 1.286, 23.998], [6.776, 4.621, 16.415], [3.099, 4.785, 23.936], [9.718, 1.285, 22.47], [2.741, 1.12, 16.517], [5.908, 8.289, 23.998], [5.581, 3.034, 22.18], [2.846, 4.703, 14.829], [3.083, 9.71, 15.784], [7.68, 1.207, 16.645], [6.019, 1.396, 17.472], [3.057, 6.537, 21.982], [7.128, 8.589, 19.891], [5.583, 6.537, 22.183], [4.466, 1.285, 22.47], [0.658, 4.788, 23.996], [1.409, 6.25, 19.359], [8.306, 10.036, 21.987], [7.054, 10.036, 23.57], [9.717, 4.786, 22.471], [8.349, 8.285, 23.944], [5.698, 4.903, 18.314], [0.658, 8.283, 23.996], [1.972, 7.884, 20.11], [8.586, 5.316, 15.699], [7.247, 5.624, 19.267], [2.908, 6.765, 16.378], [4.749, 1.815, 15.908], [9.543, 3.56, 15.227], [8.305, 6.536, 21.988], [0.333, 6.535, 22.176], [5.906, 4.785, 23.995], [9.455, 3.166, 18.111], [0.985, 0.432, 17.415], [4.47, 4.785, 22.466], [5.905, 1.285, 23.996], [3.052, 3.031, 21.983], [3.097, 1.287, 23.946], [4.442, 4.529, 19.933], [8.303, 3.039, 21.986], [10.488, 8.594, 20.262], [5.585, 10.036, 22.177], [1.478, 2.14, 15.423], [0.566, 0.321, 10.827], [5.112, 9.965, 17.883], [3.383, 8.774, 13.653], [6.91, 2.715, 13.954], [4.034, 4.648, 16.976], [8.149, 0.24, 13.663], [1.416, 2.176, 12.386], [3.713, 9.533, 9.451], [8.584, 2.253, 11.958], [9.781, 1.681, 16.44], [3.581, 1.938, 18.12], [0.126, 0.304, 13.264], [7.084, 0.633, 19.373], [0.899, 3.719, 14.12], [1.436, 4.791, 16.866], [1.199, 0.701, 12.242], [2.776, 5.24, 16.283], [5.454, 5.752, 13.847], [5.346, 3.823, 14.893], [0.516, 8.909, 17.055], [1.531, 7.907, 14.146]]}, "structure_after_r2SCAN": {"cell_angstrom": [10.5, 10.5, 29.0], "elements": "O O O Si O O Si Si O O O O O O Si O O Si Si O O O Si O O Si Si Si Si O O O Si Si O O O O O O O O O Si O Si O O O O O O Si Si Si O Si O Si O Si O O Si O Si Si O O O O O O O Hf O O O Hf O O O Hf O O O O Hf Hf Hf O Hf Hf Hf O Hf Hf O Hf O Hf Hf O O O Hf Hf O O O O O Hf O O O Hf O O O Hf Hf O Hf O Hf Hf O O O O O O O O O Hf O O O O O O O O O O Tb O O O O Tb O Tb O O O Tb O P P O Tb Tb O", "tags": "0010101110110011100001100000111101010111100011001100110001111111000011002121222112111212221121211121112122122111121222122221211111122211222212121111111111111111111111", "positions_angstrom": [[1.993, 1.491, 8.596], [4.124, 2.274, 7.199], [7.825, 7.015, 15.186], [9.264, 4.665, 5.675], [1.011, 6.658, 11.862], [5.684, 2.677, 5.168], [7.339, 10.315, 9.27], [3.963, 4.079, 10.804], [6.712, 1.283, 9.687], [8.797, 4.752, 7.23], [6.908, 8.075, 12.664], [1.038, 5.795, 9.445], [2.145, 7.383, 7.66], [10.11, 0.345, 8.352], [6.569, 5.348, 10.378], [1.964, 3.167, 18.744], [3.549, 3.592, 9.348], [0.971, 0.713, 7.589], [4.201, 2.12, 5.594], [4.209, 0.537, 5.232], [8.827, 8.846, 5.685], [4.939, 2.953, 11.468], [10.242, 9.912, 9.708], [0.707, 1.694, 6.306], [6.186, 9.282, 5.664], [2.077, 8.446, 6.427], [9.853, 7.606, 5.995], [4.667, 9.713, 6.052], [5.557, 1.499, 10.904], [4.559, 8.146, 11.381], [7.7, 4.585, 11.273], [6.687, 4.691, 8.885], [0.854, 7.152, 8.624], [8.944, 3.574, 10.954], [7.365, 2.613, 7.299], [4.984, 5.32, 10.746], [4.688, 10.034, 7.641], [10.115, 5.771, 13.812], [9.694, 8.33, 12.833], [0.639, 8.521, 9.553], [2.574, 9.985, 12.102], [10.065, 7.369, 7.621], [2.804, 2.816, 5.021], [7.881, 3.848, 8.216], [4.258, 0.771, 10.39], [7.755, 1.568, 12.86], [1.689, 9.894, 7.031], [1.978, 3.761, 7.298], [10.414, 4.25, 11.32], [6.888, 6.919, 10.316], [3.549, 8.567, 5.751], [7.71, 10.076, 7.688], [9.691, 9.745, 13.657], [1.108, 5.311, 10.998], [2.926, 2.761, 8.166], [8.186, 3.61, 5.002], [1.425, 3.113, 5.912], [6.262, 9.291, 10.017], [6.596, 7.147, 14.06], [5.353, 8.025, 14.696], [6.178, 8.086, 11.217], [8.688, 9.843, 10.11], [6.356, 0.984, 12.197], [0.237, 7.13, 13.243], [9.304, 6.249, 5.258], [7.235, 2.443, 5.676], [7.643, 9.903, 6.077], [7.726, 0.898, 5.386], [8.915, 3.33, 9.354], [2.52, 4.58, 11.441], [0.268, 4.088, 5.342], [0.856, 7.983, 5.443], [8.78, 4.445, 23.398], [9.526, 8.594, 17.506], [2.236, 2.692, 23.022], [9.616, 5.72, 16.828], [8.778, 0.946, 23.394], [0.764, 9.694, 21.637], [10.151, 7.943, 21.923], [4.887, 0.866, 19.854], [6.9, 2.856, 18.232], [0.762, 2.695, 21.635], [4.528, 8.168, 16.661], [9.943, 0.93, 19.745], [9.944, 4.191, 19.763], [3.487, 9.7, 21.439], [4.65, 8.113, 19.776], [2.236, 9.694, 23.024], [2.237, 6.192, 23.018], [7.487, 6.193, 23.026], [2.844, 8.303, 17.863], [3.714, 2.618, 19.33], [4.902, 7.945, 21.92], [5.915, 9.645, 19.403], [3.531, 7.945, 23.39], [9.222, 9.563, 19.258], [8.029, 7.115, 17.506], [5.948, 6.868, 17.212], [7.483, 2.693, 23.023], [10.054, 9.68, 15.176], [8.743, 2.517, 19.253], [0.613, 4.448, 18.163], [1.088, 0.944, 23.45], [7.025, 4.372, 16.028], [3.531, 4.443, 23.389], [10.15, 0.944, 21.923], [3.182, 0.914, 16.079], [6.339, 7.947, 23.451], [6.012, 2.692, 21.632], [3.317, 4.653, 14.264], [3.355, 9.488, 15.351], [8.055, 0.986, 16.148], [6.418, 1.23, 17.004], [3.489, 6.195, 21.434], [7.561, 8.351, 19.134], [6.015, 6.195, 21.636], [4.898, 0.943, 21.923], [1.09, 4.446, 23.448], [1.785, 5.974, 18.753], [8.738, 9.694, 21.439], [7.486, 9.694, 23.023], [10.148, 4.444, 21.923], [8.781, 7.944, 23.396], [6.08, 4.73, 17.909], [1.09, 7.941, 23.449], [2.369, 7.524, 19.64], [8.828, 4.908, 15.232], [7.65, 5.56, 18.63], [3.258, 6.687, 15.755], [5.162, 1.625, 15.39], [9.959, 3.297, 14.841], [8.737, 6.194, 21.44], [0.765, 6.193, 21.629], [6.338, 4.443, 23.447], [9.831, 2.846, 17.62], [1.452, 0.185, 16.924], [4.902, 4.443, 21.918], [6.336, 0.943, 23.449], [3.484, 2.689, 21.436], [3.529, 0.945, 23.398], [4.822, 4.266, 19.501], [8.734, 2.697, 21.439], [10.903, 8.249, 19.758], [6.017, 9.695, 21.63], [1.972, 1.972, 15.002], [0.672, 0.286, 10.708], [5.518, 9.802, 17.383], [3.43, 8.277, 13.46], [7.471, 2.819, 13.803], [4.334, 4.547, 16.507], [8.43, 0.178, 13.352], [1.81, 1.944, 12.137], [3.859, 9.458, 9.584], [8.801, 2.164, 11.702], [10.208, 1.393, 16.047], [4.095, 1.762, 17.612], [0.446, 0.173, 13.105], [7.56, 0.45, 18.924], [1.321, 3.579, 13.819], [1.753, 4.679, 16.163], [1.478, 0.505, 12.033], [3.142, 5.154, 15.74], [6.138, 5.686, 13.563], [5.593, 3.691, 14.488], [1.042, 8.607, 16.44], [1.357, 7.811, 14.18]]}, "notes_on_the_results": {"known_limit": "Where our DFT code holds a lanthanide's 4f shell in the core, it uses pslibrary's PAW files with an added f projector. That projector was set by agreement with VASP, so a repeat in VASP isn't wholly independent. "}, "run_times": ["melt and quench of 2 cells with the learned potential PET-MAD, 64 runs (166 atoms): 2,420 to 5,360 s each on 4 vCPUs (AMD EPYC, Intel Xeon).", "r²SCAN relaxation in our DFT code, 128 runs (166 atoms): 146 to 1,028 s each on 16 vCPUs (AMD EPYC, Intel Xeon).", "HSE06 single point in our DFT code, 4 runs (166 atoms): 544 to 955 s each on 16 vCPUs (AMD EPYC, Intel Xeon)."]}